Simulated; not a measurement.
{"formula": "Ba3Y2OsO9", "space_group": "P-3m1", "property": "relaxed structure and formation energy", "method": {"name": "r²SCAN", "program": "dft", "known_error": "On oxides and halides in our tests, it missed measured formation enthalpies by 0.07 eV per atom and volumes by 1% on average. Its competing phases and elements may have used any of our builds. Put on one zero, their energies agreed within 0.13 meV per atom in nine of ten, but about one magnetic run in fifty ended in another state."}, "notes": ["A learned potential took the relaxation's first steps, and DFT finished it. No distortion of lower symmetry was looked for, except any that an order of spins or orbitals brings, so the crystal may be unstable against one.", "The values with spin–orbit coupling rest on a further run, with no atom moved and the spins started along c. All the others leave it out.", "The hull is built from a list of measured and predicted phases of these elements, in the same method. Most of those were relaxed by a learned potential and then loosely by DFT, which in a few left the potential's cell as it was.", "In our tests the cohesive energies of 22 transition metals missed by 0.4 eV per atom on average, and a compound carries its elements' errors in proportion.", "The states at the Fermi level are averaged over about 0.1 eV.", "A label such as Ba1 counts that element's sites, in the structure's order.", "The formation energy is relative to bcc Ba, hcp Y (ferromagnetic in r²SCAN, unlike the real metal; the moments lower that metal by about 40 meV per Y atom), hcp Os and O₂ molecules.", "Our list of phases has no other structure of this formula, so none was compared.", "Without a U, r²SCAN can turn an insulating oxide or halide with moments into a metal.", "The magnetic orders were compared without spin–orbit coupling, which is strong on Os, and can change which is lowest.", "r²SCAN can give a metal moments that are too large, or that the real one lacks, and can choose the wrong order."], "caution": "Some of these results are doubtful; see the notes after them.", "values": {"formation_energy_eV_per_atom": -2.902, "energy_above_hull_meV_per_atom": 6, "cohesive_energy_eV_per_atom": 6.1, "band_gap_eV": 0.0, "states_at_fermi_level_per_eV_per_atom": 0.38, "unenhanced_sommerfeld_coefficient_mJ_per_K2_per_mol_of_atoms": 0.9, "density_g_per_cm3": 6.64, "volume_Å3_per_atom": 15.39, "magnetic_order": "ferromagnetic", "kind_of_order_is_decided_in_this_method": false, "net_moment_μB_per_formula_unit": 2.0, "formation_energy_with_spin_orbit_eV_per_atom": -2.906, "band_gap_with_spin_orbit_eV": 0.0, "states_at_fermi_level_with_spin_orbit_per_eV_per_atom": 0.25, "dimensions_of_bonding": 3, "is_polar": false, "nearest_neighbours_Å": {"Os–O": 1.92, "Y–O": 2.15, "Ba–O": 2.9}, "neighbours": {"Ba1": "12 O (6 at 3.01 and 6 at 3.03 Å) [BaO₁₂ cuboctahedron]", "Ba2": "12 O (3 at 2.90, 6 at 3.03 and 3 at 3.10 Å) [BaO₁₂ cuboctahedron]", "Y": "6 O (3 at 2.15 and 3 at 2.31 Å) [YO₆ octahedron]", "Os": "6 O at 1.92 Å [OsO₆ octahedron]", "O1": "2 Y at 2.15 Å (180° apart) and 4 Ba (2 at 2.90 and 2 at 3.01 Å)", "O2": "1 Os at 1.92 Å, 1 Y at 2.31 Å and 4 Ba (3 at 3.03 and 1 at 3.10 Å)"}, "shortest_distances_of_other_pairs_Å": {"Ba–Y": 3.58, "Ba–Os": 3.67}, "lowest_mixture_of_other_formulas": [{"formula": "Ba11Os4O24", "space_group": "I4_1/a", "share_of_atoms": 0.433, "formation_energy_eV_per_atom": -2.364, "structure_is_from": "the Materials Project"}, {"formula": "BaY2O4", "space_group": "Pnma", "share_of_atoms": 0.233, "formation_energy_eV_per_atom": -3.585, "structure_is_from": "the Materials Project"}, {"formula": "Ba2YOsO6", "space_group": "Fm-3m", "share_of_atoms": 0.222, "formation_energy_eV_per_atom": -2.776, "structure_is_from": "the Materials Project"}, {"formula": "Y2O3", "space_group": "Ia-3", "share_of_atoms": 0.111, "formation_energy_eV_per_atom": -3.871, "structure_is_from": "the Materials Project"}], "energy_above_that_mixture_meV_per_atom": 6}, "structure": {"cell": {"a": 6.025, "c": 7.345}, "sites": [["Ba", "1a", 0, 0, 0], ["Ba", "2d", "1/3", "2/3", 0.3153], ["Y", "2d", "1/3", "2/3", 0.8276], ["Os", "1b", 0, 0, 0.5], ["O", "3e", 0.5, 0, 0], ["O", "6i", 0.1516, 0.8484, 0.6489]], "relaxed_in": "r²SCAN", "before_relaxation": {"source": "a guess, made by putting other elements into another crystal's structure, and relaxing or resizing it with learned potentials", "space_group": "P-3m1", "cell": {"a": 6.018, "c": 7.337}, "sites": [["Ba", "1a", 0, 0, 0], ["Ba", "2d", "1/3", "2/3", 0.3175], ["Y", "2d", "1/3", "2/3", 0.8275], ["Os", "1b", 0, 0, 0.5], ["O", "3e", 0.5, 0, 0], ["O", "6i", 0.1517, 0.8483, 0.6489]]}}, "notes_on_the_results": {"notes": ["Through its 12 O, Ba1 shares faces with 6 Ba, 6 Y and 2 Os, and corners with 12 Ba. Through its 12 O, Ba2 shares faces with 6 Ba, 5 Y and 3 Os, and corners with 12 Ba. Through its 6 O, Y shares faces with 8 Ba, and corners with 3 Y (Y–O–Y 180°) and 3 Os. Through its 6 O, Os shares faces with 8 Ba, and corners with 6 Y.", "The relaxed crystal is itself among the listed phases, one built by analogy with a form of Ba₃Lu₂MoO₉.", "The magnetic order is undecided, since the lowest states are too close to rank with confidence.", "The Os ions lie on a symmetry axis and, by a rough count from the net moment, may have their d level partly filled. Uniform strains that split it led to no clearly lower state, but no run started from a Jahn–Teller distortion that alternates from ion to ion. So r²SCAN could have missed a gap that needs such a distortion, or an order of the orbitals or charges.", "Its Fermi level lies about 0.5 eV above a gap of about 0.5 eV, with 2 electrons between them for every 15 atoms, and about 0.2 eV below a gap of about 0.5 eV, with 1 hole between them for every 15 atoms."]}, "run_times": {"relaxation_and_ground_state": ["The learned potential PET-MAD, first guess at the structure, which DFT may not use (15 atoms): 11 s on 4 vCPUs (Intel Xeon).", "r²SCAN single point, 7 runs (15 atoms): from 12 s (100 k-points, light settings) to 26 s (4×4×4 k-mesh, spin-polarised, light settings) on 4 vCPUs (Intel Xeon), summing to 2.4 min.", "r²SCAN single point, 10 runs (spin-polarised): from 9 s (15 atoms, 192 k-points, light settings) to 2.9 min (60 atoms, 128 k-points) on 16 vCPUs (AMD EPYC), summing to 7.2 min.", "r²SCAN relaxation, 4 runs (spin-polarised): from 11 s (15 atoms, 180 k-points, 6 steps) to 76 s (30 atoms, 256 k-points, 6 steps) on 16 vCPUs, summing to 3.6 min.", "r²SCAN single point with band energies, 3 runs (15 atoms, 8×8×8 k-mesh, spin-polarised): from 14 s (bands at 6 k-points) to 33 s (bands at 117 k-points) on 16 vCPUs (AMD EPYC), summing to 66 s.", "r²SCAN single point with density of states (15 atoms, 100 k-points, 800-point k-mesh for the density of states, spin-polarised): 21 s on 16 vCPUs (AMD EPYC).", "r²SCAN+SOC single point with density of states (15 atoms, 100 k-points, 800-point k-mesh for the density of states): 41 s on 16 vCPUs (AMD EPYC).", "Together these used 3.6 vCPU-hours."]}}